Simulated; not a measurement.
{"material": "amorphous SiO₂/largely crystalline HfO₂ with an oxide layer of Al", "family": "dipole layers between amorphous silica and largely crystalline hafnia", "design": {"dopant": "Al", "codopant": null, "share": 50}, "added_cations_1e14_per_cm2": {"Al": 7.26}, "method": "Learned potentials made this structure. NEP89 quenched the two films, and PET-MAD relaxed them, and then, with every mass set to 25 u, melted the middle of the stack at 5000 K, held it at 3200 K for 4.5 ps, cooled it to 1400 K in 9 ps and then to 100 K, and relaxed it. r²SCAN at 500 eV (PAW, Γ point, dipole correction) then relaxed it for up to 12 steps, towards 0.12 eV/Å. Atoms tagged 0 stayed where the potentials put them, and those tagged 2 moved as one body. The undoped stacks' and crystalline oxides' values were calculated beforehand in the DFT code, with the same PAW files. A threshold shift is the vacuum step of a blank, which is the same stack with a layer of HfO₂, less this stack's.", "check_against_measurements": "This method missed its check: for six elements, differences between mean shifts were 0.32 V off, where 0.25 was allowed and predicting no change gives 0.44. That supports a large change's direction, and not its size. The other quantities are unchecked. Measured with Al alone, in other stacks: +40 mV for each 10¹⁴/cm² (Suarez-Segovia et al., IEEE Electron Device Letters), and +0.12 V for 0.56 nm of its oxide (Zheng et al., IEEE Transactions on Electron Devices, 2022).", "limits": "There is no silicon channel, gate metal or fixed charge, and the layer was put at the interface by hand. The potentials have no explicit long-range electrostatics. PET-MAD's energies favour large dipoles more than r²SCAN's do, so it probably exaggerates differences between layers. The slab's free faces can set its gap. The melt's height is fixed by an assumed volume for each oxide, which the added thickness mostly repeats.", "note": "This is one small glass. Its step scatters from glass to glass by 0.6 to 1.2 V, depending on the layer, so only the mean of many is a prediction. A state's shares are as the DFT code divides it among the atoms, and another division would give other shares.", "zero_of_the_shifts": "The blank only adds HfO₂ to HfO₂, which should shift nothing, yet its vacuum step lies 0.26 ± 0.05 V from that of the stack with no layer, for an unknown cause. So the zero of these shifts is unsure by about that much, and those from the blank were mostly more negative than the measured ones.", "threshold_shift_of_all_cells_V": {"mean": 0.183, "standard_error": 0.08, "cells": 128, "mean_from_the_stack_with_no_layer": 0.448}, "r2SCAN": {"vacuum_step_hafnia_less_silica_eV": -1.238, "slab_gap_eV": 4.336, "highest_filled_state_shares": {"O": 0.95, "Si": 0.0, "Hf": 0.05, "Al": 0.0}, "lowest_empty_state_shares": {"O": 0.41, "Si": 0.0, "Hf": 0.59, "Al": 0.0}, "threshold_shift_V": -0.333, "largest_force_left_eV_per_angstrom": 0.09, "dopants": {"Al": {"effective_coordination_number": 4.18, "oxygen_bond_angstrom": 1.799, "share_of_its_oxygens_on_Si": 0.3, "share_of_its_oxygens_on_Hf": 0.74}}, "Si_O_Si_bridges": 44, "oxygens_on_one_Si": 8, "O_O_bonds": 0}, "structure_from_the_learned_potentials": {"cell_angstrom": [10.5, 10.5, 28.0], "elements": "O Si Si O O Si Si O O Si O O O O O O Si Si O O O O O Si O O O O O Si O O Si Si Si O O O O O Si O Si O O Si O Si O O O O O O Si Si Si O Si O Si O O O O O Si Si Si O O O O O O O Hf O O Hf Hf O Hf O Hf O O Hf O O O Hf O O Hf O Hf O O Hf O O O O Hf O O O Hf Hf O O O Hf O Hf O Hf O O O Hf O Hf O Hf O O O Hf O O Hf O O Hf O Hf O O O Hf O O Al O O O Al Al Al Al Al O Al O O Al O O O O O O", "tags": "01110110100100100000110011110000010110001101001101000110001101001101100012212112121121211212222111121122221221122221211121122112121112212211212211111111111111111111", "positions_angstrom": [[3.617, 1.126, 7.184], [0.4, 0.84, 11.463], [4.69, 9.366, 14.759], [8.108, 0.486, 10.155], [2.63, 7.328, 5.357], [6.936, 5.951, 11.667], [3.267, 1.798, 11.283], [6.095, 4.151, 5.594], [5.799, 6.51, 10.668], [1.507, 3.139, 5.98], [9.418, 0.23, 5.811], [1.902, 8.343, 9.704], [2.141, 4.634, 5.741], [0.182, 6.115, 5.803], [6.183, 2.887, 9.959], [10.441, 2.784, 5.648], [6.279, 2.517, 5.785], [1.749, 6.162, 6.133], [7.219, 9.412, 6.663], [8.988, 1.961, 7.734], [3.837, 0.389, 11.705], [0.904, 2.38, 14.829], [2.459, 2.173, 5.083], [8.832, 9.543, 6.764], [6.423, 4.494, 12.114], [6.293, 9.783, 11.51], [8.076, 8.309, 10.033], [0.877, 9.81, 11.531], [9.32, 8.074, 6.368], [2.61, 7.685, 8.453], [4.846, 8.746, 6.124], [6.202, 2.205, 7.384], [6.778, 5.261, 6.585], [7.817, 9.605, 11.011], [9.443, 6.507, 6.739], [10.487, 1.272, 9.942], [7.0, 2.07, 12.413], [1.699, 2.822, 7.575], [9.465, 6.393, 8.371], [7.808, 2.2, 5.333], [1.135, 8.233, 11.099], [7.094, 6.795, 13.059], [3.26, 8.761, 5.901], [10.306, 7.396, 10.739], [5.09, 1.649, 5.068], [9.194, 1.832, 6.109], [2.91, 1.732, 9.714], [4.731, 9.567, 11.795], [9.324, 9.931, 8.262], [8.277, 5.831, 10.747], [3.969, 6.852, 8.767], [2.619, 8.9, 7.378], [6.53, 4.688, 8.085], [1.694, 1.931, 11.932], [6.01, 3.024, 11.578], [3.077, 2.262, 8.211], [6.088, 8.315, 7.03], [6.265, 6.781, 6.54], [9.029, 6.985, 9.871], [9.923, 1.386, 12.631], [3.602, 1.123, 5.553], [4.357, 2.883, 11.774], [8.343, 5.433, 6.24], [1.749, 6.509, 7.741], [4.366, 8.962, 13.22], [1.81, 7.333, 12.223], [5.746, 3.326, 8.462], [9.202, 0.871, 8.995], [5.068, 7.547, 9.719], [5.972, 8.356, 8.663], [3.092, 10.142, 5.05], [4.138, 3.494, 8.311], [4.406, 5.705, 18.513], [0.307, 7.878, 20.926], [0.355, 9.629, 22.881], [10.233, 4.565, 16.228], [1.721, 9.627, 21.406], [1.593, 6.161, 19.251], [1.322, 0.908, 17.253], [6.97, 2.62, 21.424], [0.409, 7.794, 18.742], [5.559, 0.875, 20.936], [8.971, 4.794, 14.855], [4.247, 3.068, 18.966], [9.562, 4.371, 22.516], [1.383, 8.292, 17.054], [8.414, 9.625, 22.946], [2.741, 4.374, 18.795], [9.516, 2.171, 17.614], [8.081, 4.37, 21.138], [3.822, 2.785, 15.028], [6.97, 6.121, 21.424], [3.157, 9.625, 22.94], [8.416, 6.125, 22.946], [1.721, 2.626, 21.403], [6.727, 7.645, 17.484], [5.344, 7.533, 18.892], [7.631, 4.38, 17.406], [1.776, 4.489, 13.318], [6.973, 9.622, 21.42], [9.567, 9.693, 18.584], [1.5, 9.706, 19.274], [5.6, 2.621, 22.897], [5.554, 4.37, 20.938], [1.72, 6.127, 21.406], [2.836, 7.878, 21.122], [0.49, 8.755, 14.344], [8.084, 7.872, 21.133], [9.56, 7.873, 22.516], [5.92, 4.187, 18.677], [8.166, 2.77, 15.06], [5.556, 7.866, 20.937], [8.415, 2.62, 22.95], [9.562, 0.874, 22.515], [5.601, 6.119, 22.897], [2.7, 9.893, 17.528], [0.304, 4.376, 20.925], [5.768, 1.002, 18.708], [5.676, 8.213, 15.229], [7.329, 0.703, 17.351], [0.357, 2.626, 22.882], [0.761, 2.891, 16.643], [6.92, 2.541, 19.365], [4.303, 4.374, 22.518], [5.599, 9.623, 22.887], [3.229, 4.616, 14.94], [9.553, 3.748, 13.145], [2.838, 0.875, 21.12], [8.477, 9.105, 15.584], [4.303, 7.874, 22.518], [4.928, 5.502, 14.779], [6.887, 5.98, 19.286], [0.105, 0.905, 18.836], [2.834, 4.379, 21.122], [0.356, 6.125, 22.883], [7.958, 9.288, 17.456], [0.309, 0.88, 20.924], [4.304, 0.873, 22.517], [2.374, 4.224, 16.834], [1.436, 2.76, 19.15], [8.087, 0.873, 21.13], [9.172, 8.284, 13.97], [3.158, 2.626, 22.933], [3.158, 6.128, 22.938], [6.202, 6.671, 14.659], [8.681, 9.368, 12.361], [4.215, 0.756, 17.396], [4.252, 8.574, 10.639], [7.836, 6.169, 17.52], [4.8, 1.713, 15.936], [1.774, 8.148, 15.33], [7.804, 2.522, 16.872], [1.194, 6.201, 13.389], [3.2, 9.243, 15.544], [0.721, 3.009, 13.232], [7.703, 6.21, 15.566], [6.558, 9.622, 19.222], [8.479, 2.29, 13.312], [2.147, 6.518, 14.857], [9.249, 7.131, 17.949], [3.936, 8.766, 18.513], [5.932, 2.641, 16.986], [9.954, 6.328, 13.82], [5.252, 0.347, 14.949]]}, "structure_after_r2SCAN": {"cell_angstrom": [10.5, 10.5, 28.0], "elements": "O Si Si O O Si Si O O Si O O O O O O Si Si O O O O O Si O O O O O Si O O Si Si Si O O O O O Si O Si O O Si O Si O O O O O O Si Si Si O Si O Si O O O O O Si Si Si O O O O O O O Hf O O Hf Hf O Hf O Hf O O Hf O O O Hf O O Hf O Hf O O Hf O O O O Hf O O O Hf Hf O O O Hf O Hf O Hf O O O Hf O Hf O Hf O O O Hf O O Hf O O Hf O Hf O O O Hf O O Al O O O Al Al Al Al Al O Al O O Al O O O O O O", "tags": "01110110100100100000110011110000010110001101001101000110001101001101100012212112121121211212222111121122221221122221211121122112121112212211212211111111111111111111", "positions_angstrom": [[3.617, 1.126, 7.184], [0.434, 0.789, 11.42], [4.77, 9.298, 14.614], [8.114, 0.518, 10.13], [2.63, 7.328, 5.357], [6.926, 5.984, 11.645], [3.291, 1.791, 11.272], [6.095, 4.151, 5.594], [5.753, 6.644, 10.756], [1.507, 3.139, 5.98], [9.418, 0.23, 5.811], [1.8, 8.311, 9.647], [2.141, 4.634, 5.741], [0.182, 6.115, 5.803], [6.191, 2.886, 9.946], [10.441, 2.784, 5.648], [6.279, 2.517, 5.785], [1.749, 6.162, 6.133], [7.219, 9.412, 6.663], [8.988, 1.961, 7.734], [3.87, 0.418, 11.792], [1.025, 2.304, 14.706], [2.459, 2.173, 5.083], [8.832, 9.543, 6.764], [6.385, 4.534, 12.07], [6.286, 9.779, 11.39], [8.101, 8.329, 9.967], [0.927, 9.77, 11.509], [9.32, 8.074, 6.368], [2.61, 7.685, 8.453], [4.846, 8.746, 6.124], [6.202, 2.205, 7.384], [6.778, 5.261, 6.585], [7.825, 9.616, 10.95], [9.443, 6.507, 6.739], [10.53, 1.225, 9.899], [7.01, 2.1, 12.376], [1.699, 2.822, 7.575], [9.465, 6.393, 8.371], [7.808, 2.2, 5.333], [1.135, 8.188, 11.084], [7.202, 6.803, 13.031], [3.26, 8.761, 5.901], [10.262, 7.369, 10.815], [5.09, 1.649, 5.068], [9.194, 1.832, 6.109], [2.963, 1.678, 9.7], [4.736, 9.578, 11.72], [9.324, 9.931, 8.262], [8.22, 5.833, 10.675], [3.969, 6.852, 8.767], [2.619, 8.9, 7.378], [6.53, 4.688, 8.085], [1.708, 1.899, 11.871], [6.008, 3.048, 11.558], [3.077, 2.262, 8.211], [6.088, 8.315, 7.03], [6.265, 6.781, 6.54], [9.027, 6.989, 9.86], [9.935, 1.304, 12.565], [3.602, 1.123, 5.553], [4.353, 2.914, 11.736], [8.343, 5.433, 6.24], [1.749, 6.509, 7.741], [4.462, 8.819, 13.092], [1.893, 7.247, 12.113], [5.746, 3.326, 8.462], [9.217, 0.874, 8.981], [5.036, 7.598, 9.714], [5.972, 8.356, 8.663], [3.092, 10.142, 5.05], [4.138, 3.494, 8.311], [4.538, 5.602, 18.343], [0.453, 7.769, 20.734], [0.501, 9.52, 22.689], [10.36, 4.484, 16.101], [1.867, 9.519, 21.214], [1.746, 6.063, 19.064], [1.436, 0.808, 17.081], [7.116, 2.512, 21.233], [0.548, 7.688, 18.566], [5.705, 0.767, 20.744], [9.05, 4.705, 14.776], [4.383, 2.95, 18.788], [9.708, 4.263, 22.325], [1.496, 8.217, 16.877], [8.56, 9.516, 22.755], [2.884, 4.27, 18.622], [9.633, 2.063, 17.472], [8.227, 4.262, 20.946], [3.972, 2.741, 14.834], [7.116, 6.013, 21.232], [3.303, 9.517, 22.749], [8.562, 6.016, 22.754], [1.867, 2.518, 21.212], [6.858, 7.538, 17.346], [5.452, 7.428, 18.714], [7.779, 4.266, 17.252], [1.848, 4.429, 13.187], [7.119, 9.514, 21.228], [9.703, 9.576, 18.424], [1.646, 9.601, 19.093], [5.746, 2.512, 22.705], [5.7, 4.262, 20.746], [1.866, 6.019, 21.214], [2.982, 7.769, 20.93], [0.556, 8.661, 14.167], [8.23, 7.764, 20.941], [9.706, 7.765, 22.324], [6.05, 4.075, 18.489], [8.276, 2.675, 14.952], [5.702, 7.758, 20.746], [8.561, 2.512, 22.758], [9.708, 0.766, 22.323], [5.747, 6.01, 22.705], [2.82, 9.811, 17.346], [0.45, 4.267, 20.733], [5.875, 0.899, 18.52], [5.735, 8.173, 15.177], [7.446, 0.594, 17.173], [0.503, 2.518, 22.69], [0.878, 2.814, 16.518], [7.051, 2.425, 19.172], [4.449, 4.266, 22.327], [5.745, 9.514, 22.696], [3.337, 4.556, 14.783], [9.616, 3.687, 13.04], [2.984, 0.766, 20.928], [8.576, 8.974, 15.451], [4.449, 7.765, 22.327], [5.027, 5.47, 14.712], [7.03, 5.866, 19.107], [0.227, 0.788, 18.66], [2.98, 4.271, 20.931], [0.502, 6.016, 22.691], [8.077, 9.183, 17.325], [0.455, 0.772, 20.733], [4.45, 0.765, 22.325], [2.51, 4.127, 16.666], [1.574, 2.668, 18.954], [8.233, 0.765, 20.938], [9.23, 8.181, 13.822], [3.304, 2.517, 22.741], [3.304, 6.019, 22.746], [6.3, 6.64, 14.626], [8.673, 9.361, 12.298], [4.332, 0.678, 17.184], [4.173, 8.698, 10.506], [7.966, 6.061, 17.411], [4.925, 1.643, 15.738], [1.854, 8.09, 15.152], [7.929, 2.405, 16.743], [1.263, 6.124, 13.282], [3.266, 9.201, 15.359], [0.779, 2.978, 13.144], [7.797, 6.123, 15.479], [6.704, 9.527, 19.054], [8.534, 2.238, 13.211], [2.24, 6.452, 14.727], [9.389, 7.012, 17.81], [4.112, 8.73, 18.329], [6.054, 2.543, 16.817], [10.029, 6.227, 13.726], [5.34, 0.281, 14.73]]}, "run_times": ["melt and quench of 2 cells with the learned potential PET-MAD, 64 runs (164 atoms): 2,243 to 5,578 s each on 4 vCPUs (AMD EPYC, Intel Xeon).", "r²SCAN relaxation, 128 runs (164 atoms): 92 to 671 s each on 16 vCPUs (AMD EPYC, Intel Xeon).", "HSE06 single point, 4 runs (164 atoms): 344 to 856 s each on 16 vCPUs (AMD EPYC, Intel Xeon)."]}